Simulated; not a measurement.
{"formula": "Ba4Mg(CN2)4F2", "space_group": "P2_1/c", "property": "barrier to an ion's migration", "of": {"ion": "F", "charge": -1, "mechanism": "vacancy", "path": "the easiest that leads in all three directions"}, "method": {"name": "r²SCAN in a supercell, on paths from nudged elastic bands in the learned potential PET-MAD", "program": "The DFT code, with UPET 0.3.1 and ASE 3.30 for the paths", "known_error": "For halide vacancies in seven simple salts in our tests, plain r²SCAN missed measured barriers by about 0.15 eV on average, and made the fluorides' too low; the highest of those barriers is about 1.0 eV."}, "notes": ["The barrier is the least energy, above the lowest form of one isolated vacancy, at which the hops that were found join into one network in three directions. The energy to make the vacancy, its binding to other defects, and zero-point motion are left out.", "The supercell has 76 atoms and repeats every 9.7 Å, with the crystal's lattice held. The vacancy is made by removing F⁻, against a uniform background charge, so no polaron goes with it.", "The potential's own figures come from structures that the learned potential PET-MAD relaxed and DFT didn't. The potential was trained on r²SCAN, and has no notion of charge.", "The search follows a limited number of forms and hops, and can miss a lower path.", "Fixed settings of the search for hops, unless a run says otherwise: BFGS relaxes the defect's forms to 0.015 eV/Å or for 150 steps, whichever comes first. Each hop is first relaxed halfway along, in up to 5 of the roomiest ways past the atoms in between. Only hops that may bear on a barrier, and a few more, get a band, by one of those ways. Another way gets one only if its middle lies below that band's top, so a lower way can be missed. A band starts with 5 to 9 images between its ends, and has springs of 1 eV/Å² and the improved tangent. FIRE moves it to 0.3 eV/Å or for 25 steps, and then, with its top image climbing and looser limits for the others, to 0.04 eV/Å or for 80 steps. A band that passes a resting place is split there. A top image that hasn't settled is then moved on its own, by BFGS. A hop is given up if its ends relax to other places, if over 0.12 eV/Å is left on its top image, or if an atom jumps over 2.2 Å between images. In a larger cell BFGS relaxes each form and saddle to 0.01 eV/Å or for 110 steps, with a saddle kept from moving along its unstable mode, or along its band if none is found. It counts as lost there if its fastest atom's distance to one of its 4 nearest neighbours changes by over 0.3 Å. Any band still running 120 minutes into the search is stopped, and so is any relaxation at 180 minutes.", "Fixed settings of the denser bands in PET-MAD: up to 12 hops that still have no saddle, and may decide the easiest path or the barrier that was asked for, get such bands from two starts, and keep the lower. Those have 7 to 35 images between their ends, whatever number the run has set, and springs of 5 eV/Å². FIRE moves them whole for up to 250 steps, and only then do their top images climb, by BFGS. They are given up 220 minutes into the search, and in this potential the search's other two limits on time are 180 minutes longer than usual.", "Fixed settings of DFT's correction of a hop: it takes up to 10 quasi-Newton steps, which start from the potential's force constants and move no atom over 0.2 Å. They end once the next is predicted to change the energy by under 0.02 eV, or 0.06 after the last that is allowed, and that change is added. A saddle whose first forces reach 0.15 eV/Å (rms) is also tested by a step off it, if any step is left.", "The remaining notes are on the crystal's structure and ground state.", "The gap in r²SCAN is typically 20 to 30% too narrow, by our tests."], "caution": "Some of these results are doubtful; see the notes after them.", "structure": {"cell": {"a": 8.393, "b": 8.571, "c": 8.431, "beta": 109.19}, "sites": [["Ba", "4e", 0.2571, 0.1731, 0.7578], ["Ba", "4e", 0.2884, 0.6673, 0.9124], ["Mg", "2a", 0, 0, 0], ["C", "4e", 0.0068, 0.6439, 0.1446], ["C", "4e", 0.4242, 0.0552, 0.1597], ["N", "4e", 0.0014, 0.0427, 0.2555], ["N", "4e", 0.0136, 0.7481, 0.0473], ["N", "4e", 0.2821, 0.0024, 0.0897], ["N", "4e", 0.4362, 0.6122, 0.2674], ["F", "4e", 0.3707, 0.1298, 0.4981]], "relaxed_in": "r²SCAN", "starting_structure": "a calculated one from the Materials Project"}, "values": {"barrier_in_all_three_directions_eV": 3.27, "hops_calculated_in_DFT": [{"between": "two F sites", "length_Å": 6.62, "saddle_above_the_lowest_form_eV": 3.27}], "neighbours_of_the_moving_ion": {"at_the_limiting_saddle": "2 C at 2.14 Å and 4 N at 2.51 Å", "nearest_other_atom_there": "Ba at 2.60 Å", "nearest_C_there_had_they_not_moved": "1.72 Å", "nearest_C_when_it_is_on_its_lattice_site": "4 at 2.99 to 3.25 Å"}, "by_the_learned_potential_alone": {"barrier_in_all_three_directions_without_size_correction_eV": 3.1, "energies_along_the_limiting_hop_without_size_correction_eV": [0.01, 0.35, 1.35, 1.98, 2.47, 3.1, 2.42, 1.97, 1.31, 0.33, 0.0], "limiting_hop_bows_by_Å": 0.6}}, "ground_state": {"method": "r²SCAN", "program": "dft", "energy_above_hull_meV_per_atom": 0, "magnetic_order": "none"}, "notes_on_the_results": {"notes": ["For the vacancy, DFT's energy is that of a structure which the potential relaxed and DFT didn't, since DFT's forces on it were already small. The path also needs 2 other kinds of hop, with lower saddles, which this calculation left to the potential. The search tries no hop longer than 7.2 Å, and the 3.27 eV hop is nearly that long, so it may have missed a lower path.", "The barrier isn't corrected for the strain between the defect and its periodic copies, which is often worth 0.1 eV. The potential's correction, from a cell of 304 atoms (16.9 Å), wasn't applied, since not every form and saddle could be followed into that cell. By a sum over point charges, the charge's interaction with its copies makes the barrier too high by about 0.4 eV divided by the static permittivity, which wasn't calculated.", "On the potential's vacancy and saddle, r²SCAN found forces of 0.12 eV/Å (rms). Relaxing the saddle in r²SCAN moved atoms by up to 0.05 Å. That took 1 step for the saddle.", "Of 5 candidate hops, the potential has a finished band for each. With no correction for the cell's size, it has the limiting hop's top at 3.10 eV. The lowest hops that this calculation left to the potential are one of 3.10 Å along ⟨110⟩, with its top at 0.73 eV; one of 5.92 Å along ⟨122⟩, at 1.80 eV; one of 4.69 Å along ⟨012⟩, at 1.80 eV.", "The easiest path, which crosses the crystal in the bc plane, takes 1.95 eV with a size correction, by a calculation that rests partly on structures which only the potential relaxed.", "The potential's own barrier is rough, as any over 3 eV is, since a potential learns few cells that are so squeezed.", "In the supercell the potential has 1.80 eV for the saddle that limits its own easiest path, and on the same structures, with no atom moved, a second potential, PET-OMat, has 2.05 eV."]}, "run_times": {"this_property": ["The learned potential PET-MAD, relaxations and nudged elastic bands for a vacancy's hops, then single points of the smaller cell in PET-OMat (75 atoms, at least 5 paths, minima and saddles relaxed again with 303 atoms): 79 min on 16 vCPUs (AMD EPYC).", "The learned potential PET-MAD, finite-difference Hessian to precondition DFT's steps, 2 runs (75 atoms): 52 to 69 s each on 4 vCPUs.", "r²SCAN single point, 3 runs (75 atoms, 1 k-point, charged cell): 15 to 27 s each on 4 vCPUs (AMD EPYC), summing to 62 s.", "Together these used 21 vCPU-hours."]}}